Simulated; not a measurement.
{"formula": "Rb2GeS3", "space_group": "C2/m", "property": "electric field gradients and quadrupole couplings", "method": {"name": "r²SCAN+rVV10", "program": "dft", "known_error": "In our tests on 74 crystals, 83 quadrupole couplings of various elements lay typically 10% from the measured ones, and within 25% four times in five, though small ones can be far off."}, "notes": ["The gradients are for atoms at rest. Vzz is the tensor's principal value of largest size. A coupling is the size of eQVzz/h, for the isotope's tabulated quadrupole moment Q (Stone, IAEA, INDC(NDS)-0833, 2021). A site's number counts its element's sites in the structure's order.", "The remaining notes are on the crystal's structure and ground state.", "The gap in r²SCAN+rVV10 is typically 20 to 30% too narrow, by our tests."], "caution": "The crystal's structure or ground state is in some doubt; see the notes after the results.", "values": {"sites": {"Rb1": {"Vzz_1e21_V_per_m2": 3.6, "asymmetry": 0.32, "Vzz_axis": "at 44° to its shortest bond (to S)", "isotope": "87Rb", "quadrupole_coupling_size_MHz": 11.6, "highest_NQR_line_MHz": 5.91}, "Rb2": {"Vzz_1e21_V_per_m2": 3.19, "asymmetry": 0.17, "Vzz_axis": "at 66° to its shortest bond (to S)", "isotope": "87Rb", "quadrupole_coupling_size_MHz": 10.3, "highest_NQR_line_MHz": 5.18}, "Ge": {"Vzz_1e21_V_per_m2": -9.33, "asymmetry": 0.78, "isotope": "73Ge", "quadrupole_coupling_size_MHz": 44.2, "highest_NQR_line_MHz": 6.99}, "S1": {"Vzz_1e21_V_per_m2": -14.3, "asymmetry": 0.53, "isotope": "33S", "quadrupole_coupling_size_MHz": 24.0, "highest_NQR_line_MHz": 12.6}, "S2": {"Vzz_1e21_V_per_m2": 16.4, "asymmetry": 0.15, "isotope": "33S", "quadrupole_coupling_size_MHz": 27.5, "highest_NQR_line_MHz": 13.8}, "S3": {"Vzz_1e21_V_per_m2": 17.0, "asymmetry": 0.11, "isotope": "33S", "quadrupole_coupling_size_MHz": 28.5, "highest_NQR_line_MHz": 14.3}}}, "structure": {"cell": {"a": 13.324, "b": 6.865, "c": 9.578, "beta": 124.86}, "sites": [["Rb", "4i", 0.082, 0, 0.3626], ["Rb", "4i", 0.3058, 0, 0.1844], ["Ge", "4i", 0.3805, 0, 0.8144], ["S", "4g", 0, 0.2552, 0], ["S", "4i", 0.2035, 0, 0.774], ["S", "4i", 0.3874, 0, 0.5948]], "relaxed_in": "r²SCAN+rVV10", "starting_structure": "a calculated one from the Alexandria database"}, "ground_state": {"method": "r²SCAN+rVV10", "program": "dft", "energy_above_hull_meV_per_atom": 0, "magnetic_order": "none"}, "notes_on_the_results": {"notes": ["The remaining notes are on the crystal's structure and ground state.", "The crystal's relaxation began in space group P-1 with 12 atoms in the primitive cell, and ended within 0.03 Å of the higher symmetry of space group C2/m.", "Learned potentials relaxed some other structures of this formula and put them higher, and DFT didn't calculate them, so one may still be lower."]}, "run_times": {"this_property": ["r²SCAN+rVV10 single point with electric field gradients (12 atoms, 120 k-points): 12 s on 16 vCPUs (Intel Xeon)."]}}